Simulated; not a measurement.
{"formula": "Ba2P2Se6", "space_group": "P2_1/c", "property": "point defect", "of": {"defect": "Br on Se's site", "site": ["Se", "4e", 0.3257, 0.5175, 0.2571]}, "method": {"name": "DD-RSH-CAM supercell at one k-point, with the atoms held where r²SCAN+rVV10 left them after a search in PBEsol, and corrected for its size", "program": "VASP 6.6.1, with our DFT code for the band gap and the permittivities, and pydefect 0.10.1 for the correction", "known_error": "Seventeen donors' levels were 0.19 eV from measured ones on average, but the six deeper than 0.1 eV were 0.4 off and the worst 1.7."}, "notes": ["VASP then ran DD-RSH-CAM on four of the defect's structures and on the perfect cell, with the atoms held. Those are the states that were stable in r²SCAN or might become so, and the hybrid hasn't tested any other charge. The valence-band top is the perfect cell's highest level, moved by r²SCAN's step from its k-point to the true top, and the gap of 3.6 eV is DD-RSH-CAM's by our DFT code. DD-RSH-CAM's share of exact exchange falls from 100% at short range to 18% at long range, which is the inverse of the crystal's electronic permittivity, and is half way between at 0.4 Å.", "Only the nearest neighbours are listed, so longer bonds may be left out.", "The remaining notes are on the crystal's structure and ground state.", "The gap in r²SCAN+rVV10 is typically 20 to 30% too narrow, by our tests."], "caution": "The crystal's structure or ground state is in some doubt; see the notes after the results.", "structure": {"cell": {"a": 7.045, "b": 7.857, "c": 12.437, "beta": 123.68}, "sites": [["Ba", "4e", 0.2099, 0.0921, 0.2499], ["P", "4e", 0.1049, 0.6117, 0.0598], ["Se", "4e", 0.1455, 0.2022, 0.9633], ["Se", "4e", 0.2839, 0.7063, 0.9734], ["Se", "4e", 0.3257, 0.5175, 0.2571]], "relaxed_in": "r²SCAN+rVV10", "starting_structure": "a measured one from the Crystallography Open Database"}, "values": {"host_band_gap_eV": 3.62, "stable_charges": [1, -1], "further_charges_may_be_stable": true, "transition_levels": [{"charges": "+1/-1", "above_valence_band_eV": 1.84, "below_conduction_band_eV": 1.78}]}, "ground_state": {"method": "r²SCAN+rVV10", "program": "our DFT code", "energy_above_hull_meV_per_atom": 0, "magnetic_order": "none"}, "notes_on_the_results": {"notes": ["Charges from +1 to −1 were calculated, in a supercell of 60 atoms whose images lie 10.6 Å apart. There, at one mean-value k-point, away from Γ, VASP relaxed twelve defect structures with PBEsol, and then, with r²SCAN+rVV10, the best at each charge that the defect held. A relaxation stops, often at its first step in the second functional, once it is predicted to gain under 4 meV more in the first or 8 meV in the second, and that gain is counted. One that runs out of steps may have up to 50 meV left. The size correction (after Kumagai and Oba) uses a static permittivity of 8.8 to 10.3 by axis. Of three sites it is on the one that is lowest at a charge of +1, by 0.00 and 0.04 eV in PBEsol. Its other charges were started only there, and on another site its levels may differ.", "As the Fermi level rises through the gap, the defect's charge goes from +1 to −1. (+1/−1) lies 1.84 eV above the valence-band top and 1.78 eV below the conduction-band bottom. It takes more than one electron at once, but there the charge 0 lies 0.04 eV higher, so near that a negative U isn't shown.", "Counting from the valence-band top, the study from r²SCAN+rVV10's energies, in HSE06's gap of 3.1 eV, has (+1/0) at 1.41 eV; (0/−1) at 1.59 eV. That puts (+1/0) 1.72 eV and (0/−1) 1.54 eV below HSE06's conduction-band bottom. That study's energy at a charge of 0 isn't plain r²SCAN's, whose self-interaction tends to spread a carrier. The trapped hole's energy is taken from its orbital, as calculated in the same structure without that carrier.", "At a charge of +1, it has 1 P at 2.34 Å, where Se had 1 P at 2.18 Å. At a charge of −1, it has 1 P at 3.13 Å, 3 Ba at 3.20 to 3.46 Å and 4 Se at 3.23 to 3.45 Å, where Se had 1 P at 2.18 Å and 1 Ba at 3.37 Å, and lies 0.8 Å off the site.", "With self-interaction taken out, the study in r²SCAN traps a hole 1.59 eV from the valence-band top, at a charge of 0. Methods can differ by half an eV or more on such a carrier, even on one structure.", "The remaining notes are on the crystal's structure and ground state.", "Learned potentials relaxed some other structures of this formula and put them higher, and DFT didn't calculate them, so one may still be lower."]}, "run_times": {"this_property": ["Our DFT code, r²SCAN DFPT permittivity and Born charges with their ground state (20 atoms, 36 k-points, further k-points of its own for the field's response): 67 s on 16 vCPUs (AMD EPYC).", "Our DFT code, RPA@r²SCAN dielectric matrix at one q-point with its ground state (20 atoms, 2 k-points, 2,389 empty bands, 100 eV screening cutoff): 1.9 min on 16 vCPUs (AMD EPYC).", "Our DFT code, DD-RSH-CAM single point (20 atoms, 24 k-points): 2.8 min on 32 vCPUs (AMD EPYC).", "Our DFT code, DD-RSH-CAM's screened stand-in single point with band energies (20 atoms, 24 k-points, bands at 3 k-points): 3.9 min on 32 vCPUs (AMD EPYC).", "Our DFT code, r²SCAN single point, 2 runs (20 atoms): 11 s (24 k-points) and 58 s (72 k-points) on 4 vCPUs (Intel Xeon).", "Our DFT code, r²SCAN single point with band energies, 2 runs (20 atoms, 24 k-points): 19 s (bands at 65 k-points) and 27 s (bands at 55 k-points) on 16 vCPUs (AMD EPYC).", "Our DFT code, r²SCAN single point with band energies, 2 runs (20 atoms): 26 s (24 k-points, bands at 15 k-points) and 27 s (36 k-points, bands at 4 k-points) on 4 vCPUs.", "Our DFT code, HSE06 single point with band energies (20 atoms, 24 k-points, bands at 3 k-points): 3.5 min on 32 vCPUs (AMD EPYC).", "Our DFT code, r²SCAN DFPT Γ-point phonons, permittivity and Born charges with their ground state (20 atoms, 36 k-points, further k-points of its own for the field's response): 2.4 min on 16 vCPUs (AMD EPYC).", "pydefect, finite-size charge corrections, 40 runs: 2 to 3 s each on 4 vCPUs (AMD EPYC), summing to 97 s.", "Its runs, timed or not, include those on the perfect crystal, and the semilocal search for the defect's structures."]}}